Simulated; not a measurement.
{"formula": "Au5Zn6Ga", "space_group": "Cmmm", "property": "Mössbauer parameters", "of": {"nucleus": "197Au"}, "method": {"name": "r²SCAN", "program": "dft", "known_error": "Those of linear gold(I) were 11 to 38% too small, and those of square-planar gold(III) up to 1.9 mm/s off, most of all where the measured one is near zero."}, "notes": ["Spin–orbit coupling is left out, which can move the gradients at and beside Au. In our tests it moved some heavy elements' by next to nothing, and Bi's in Bi₂Se₃ by over half."], "caution": "Some of these results are doubtful; see the notes after them.", "structure": {"cell": {"a": 4.646, "b": 13.713, "c": 5.906}, "sites": [["Au", "2a", 0, 0, 0], ["Au", "4i", 0, 0.3362, 0], ["Au", "4j", 0, 0.3361, 0.5], ["Zn", "4l", 0, 0.5, 0.2488], ["Zn", "8n", 0, 0.1694, 0.2486], ["Ga", "2d", 0, 0, 0.5]], "relaxed_in": "r²SCAN", "starting_structure": "a calculated one from the Alexandria database"}, "values": {"sites": {"Au1": {"isomer_shift_mm_per_s": null, "quadrupole_splitting_mm_per_s": 0.14}, "Au2": {"isomer_shift_mm_per_s": null, "quadrupole_splitting_mm_per_s": -1.06, "Vzz_1e21_V_per_m2": -9.93, "asymmetry": 0.21, "Vzz_axis": "along c (towards a neighbouring Au)"}, "Au3": {"isomer_shift_mm_per_s": null, "quadrupole_splitting_mm_per_s": -1.13, "Vzz_1e21_V_per_m2": -10.4, "asymmetry": 0.31, "Vzz_axis": "along c (towards a neighbouring Au)"}}}, "ground_state": {"method": "r²SCAN", "program": "dft", "energy_above_hull_meV_per_atom": 63, "magnetic_order": "none"}, "notes_on_the_results": {"notes": ["The parameters are for atoms at rest. Velocities are for the γ ray of 77.3 keV. The splitting has the sign of eQVzz, for the ground level's tabulated quadrupole moment Q of +547 mb (Stone, IAEA, INDC(NDS)-0833, 2021). A site's number counts its element's sites in the structure's order.", "At Au1 the isomer shift comes out as +2.28 mm/s.", "At Au1, a coarser mesh of k-points changes the quadrupole splitting by 0.08 mm/s.", "So its gradient, in 10²¹ V/m², isn't given as a value: Vzz = +1.31 along a and η = 0.08.", "At Au2 the isomer shift comes out as +1.75 mm/s.", "At Au2, a coarser mesh of k-points changes the quadrupole splitting by 0.09 mm/s.", "At Au3 the isomer shift comes out as +2.07 mm/s.", "By Löwdin's projections in the DFT code, Au1's d orbitals hold 9.75 electrons, and dxy + dx²−y² − (dxz + dyz)/2 − dz² is −0.02, with z along the axis of Vzz; Au2's d orbitals hold 9.78 electrons, and dxy + dx²−y² − (dxz + dyz)/2 − dz² is 0.00, with z along the axis of Vzz; Au3's d orbitals hold 9.76 electrons, and dxy + dx²−y² − (dxz + dyz)/2 − dz² is −0.01, with z along the axis of Vzz. These counts move charge from anions to cations, so they compare only between sites with like neighbours, and to about 0.03 electron. A positive imbalance makes Vzz more positive, but uneven p orbitals, which aren't counted, often outweigh it.", "The isomer shift is against a source in Pt, from the density at the nucleus by a straight line that is fitted to the measured shifts of 12 sites. It misses those by nearly a fifth of their range, so the shift isn't given as a value."]}, "run_times": {"this_property": ["r²SCAN single point with electric field gradients (12 atoms, 1,050 k-points): 65 s on 4 vCPUs (Intel Xeon).", "r²SCAN single point with electric field gradients on a coarser k-mesh as a check (12 atoms, 480 k-points): 27 s on 4 vCPUs (Intel Xeon).", "r²SCAN single point (12 atoms, 480 k-points): 14 s on 16 vCPUs (AMD EPYC).", "Together these used 9.9 vCPU-minutes."]}}